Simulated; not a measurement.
{"formula": "AuInP2", "space_group": "C2/m", "property": "electric field gradients and quadrupole couplings", "method": {"name": "r²SCAN", "program": "dft", "known_error": "These runs use's own PAW data, which differ from the ground state's."}, "notes": ["The gradients are for atoms at rest. Vzz is the tensor's principal value of largest size. A coupling is the size of eQVzz/h, for the isotope's tabulated quadrupole moment Q (Stone, IAEA, INDC(NDS)-0833, 2021).", "Spin–orbit coupling is left out, which can move the gradients at and beside Au and In. In our tests it moved some heavy elements' by next to nothing, and Bi's in Bi₂Se₃ by over half."], "caution": "Some of these results are doubtful; see the notes after them.", "values": {"sites": {"Au": {"Vzz_1e21_V_per_m2": -36.9, "asymmetry": 0.23, "Vzz_axis": "towards a neighbouring P", "isotope": "197Au", "quadrupole_coupling_size_MHz": 488, "highest_NQR_line_MHz": 246}, "In": {"Vzz_1e21_V_per_m2": 4.0, "asymmetry": 0.38, "isotope": "115In", "quadrupole_coupling_size_MHz": 74.7, "highest_NQR_line_MHz": 12.3}, "P": {"Vzz_1e21_V_per_m2": -4.97, "asymmetry": 0.86}}}, "structure": {"cell": {"a": 11.073, "b": 3.288, "c": 4.842, "beta": 111}, "sites": [["Au", "2a", 0, 0, 0], ["In", "2d", 0, 0.5, 0.5], ["P", "4i", 0.2332, 0, 0.1359]], "relaxed_in": "r²SCAN", "starting_structure": "a calculated one from the Alexandria database"}, "ground_state": {"method": "r²SCAN", "program": "dft", "energy_above_hull_meV_per_atom": 84, "magnetic_order": "none"}, "notes_on_the_results": {"notes": ["By Löwdin's projections in the DFT code, Au's d orbitals hold 9.56 electrons, and dxy + dx²−y² − (dxz + dyz)/2 − dz² is +0.15, with z along the axis of Vzz. These counts move charge from anions to cations, so they compare only between sites with like neighbours, and to about 0.03 electron. A positive imbalance makes Vzz more positive, but uneven p orbitals, which aren't counted, often outweigh it.", "The gradient at Au is less sure than the known error says. Those of linear gold(I) were 11 to 38% too small, and those of square-planar gold(III) up to 1.9 mm/s off, most of all where the measured one is near zero.", "At In and P, a coarser mesh of k-points may change the gradient by up to a quarter, or by 0.04 × 10²¹ V/m² where it is small.", "Where the asymmetry is near 1, Vzz's sign and axis say little."]}, "run_times": {"this_property": ["r²SCAN single point with electric field gradients (4 atoms, 13,915 k-points): 71 s on 16 vCPUs (Intel Xeon).", "r²SCAN single point with electric field gradients on a coarser k-mesh as a check (4 atoms, 5,184 k-points): 76 s on 4 vCPUs (Intel Xeon).", "r²SCAN single point (4 atoms, 2,880 k-points): 14 s on 16 vCPUs (AMD EPYC).", "Together these used 28 vCPU-minutes."]}}